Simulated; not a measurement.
{"formula": "MnAlCr4S8", "space_group": "F-43m", "property": "lattice thermal conductivity", "of": {"temperature_K": 300}, "method": {"name": "the phonons' Boltzmann equation with three-phonon, four-phonon and isotope scattering but none by electrons or spins, and wave-like tunnelling between branches, on forces from r²SCAN", "program": "The DFT code, phono3py 4.13 and FourPhonon 1.3, with our own scripts for the force constants", "known_error": "In our test on six metals, against the lattice's part in published calculations that have the electrons' scattering, three came within 15% and three were about 2 to 4 times too high, and four carbides and nitrides that we checked for their high values were 4 to 9 times too high."}, "notes": ["The crystal is taken as perfectly ordered, and any mixing of its elements on one kind of site, as in a solid solution, would usually lower the conductivity, and greatly if their masses differ widely.", "The conductivity is a mean over directions, for the perfect lattice as it is at 0 K, whether or not that survives to this temperature.", "The force constants were fitted to the forces in 56 randomly displaced supercells, without the long-range forces of Born charges, which need a gap.", "The forces are those of the ferrimagnetic state that was calculated, at 0 K. Heat that the spins carry is left out, and so is their scattering of phonons. That scattering would lower the lattice's part, above all where the spins are disordered.", "In r²SCAN the crystal has no gap, or one of under 0.1 eV. Heat that electrons carry, which is most of a good metal's, is left out, and so is their scattering of phonons. In our test, InAs, InSb and black phosphorus, whose calculated gaps are under 0.1 eV, came within 13% of their measured conductivities. Cu, TiC and θ-TaN came within 15% of the lattice's part in published calculations that have that scattering, but W was 4 times as high. Al was about 2 to 3.5 times as high as published even without it. TiN, HfN, TaC and NbC, which were checked for their high values, were 4 to 9 times as high as published lattice parts.", "The strongest bonds set the cubic forces' share, which says little of a loosely held atom.", "The carriers' medians are weighted by the heat that each mode carries, and that of the free path needn't be the product of the other two. These medians follow whichever modes still carry the heat, so more scattering can raise them.", "Branches are counted from the lowest at each wavevector.", "The phonons' mesh has 729 wavevectors, and a listed mode's share of the heat is that of all its equivalent wavevectors together. The modes nearest Γ also stand for the longer waves that the mesh misses, so their shares, and those of the lowest frequencies, depend on the mesh.", "Tunnelling between branches is in the conductivity, and is left out of the shares of the heat and of the medians.", "An element's sites are numbered in the order in which the structure lists them.", "The heat capacity and the diffusivity too are the vibrations' alone.", "The supercells' electrons are smeared by 0.2 eV, which weakens any anomaly that comes from the Fermi surface.", "Wavevectors q are in the reciprocal axes of the conventional cell.", "The remaining notes are on the crystal's structure and ground state.", "Without a U, r²SCAN can turn an insulating sulfide or selenide with moments into a metal, as r²SCAN did GaV₄S₈ in our tests, though most such metals had no gap in HSE06 either.", "r²SCAN can give a metal moments that are too large, or that the real one lacks, and can choose the wrong order."], "caution": "Some of these results are doubtful; see the notes after them.", "values": {"conductivity_W_per_m_K": 9.6, "isotopically_pure_conductivity_W_per_m_K": 9.7, "conductivity_in_100_nm_grains_W_per_m_K": 4.7, "frequency_below_which_heat_is_carried_in_100_nm_grains_cm-1": {"50%": 75, "90%": 204}, "percent_of_heat_by_the_lowest_three_branches_in_100_nm_grains": 69, "lattice_thermal_diffusivity_mm2_per_s": 4.8, "isochoric_heat_capacity_MJ_per_m3_K": 2.02, "heat_carriers": {"median_free_path_nm": 110, "median_speed_km_per_s": 3.2, "median_lifetime_ps": 30, "percent_of_heat_capacity_that_carries_half_the_heat": 0.58}, "frequency_below_which_heat_is_carried_cm-1": {"50%": 55, "90%": 161}, "percent_of_heat_by_frequency_cm-1": {"0 to 25": 7, "25 to 50": 38, "50 to 75": 26, "75 to 100": 11, "100 to 125": 4, "125 to 150": 4, "150 to 175": 3, "175 to 200": 3, "200 to 225": 2, "over 225": 3}, "percent_of_heat_by_branch": {"1": 22, "2": 34, "3": 28, "4": 1, "5": 2, "6": 1, "7 to 42": 12}, "modes_that_carry_the_most_heat": [{"branch": 3, "at": "q = (1/9, 1/9, 1/9)", "equivalent_wavevectors": 8, "frequency_cm-1": 41, "speed_km_per_s": 6.4, "lifetime_ps": 80, "percent_of_heat": 11.1}, {"branch": 2, "at": "q = (2/9, 2/9, 0)", "equivalent_wavevectors": 12, "frequency_cm-1": 38, "speed_km_per_s": 3.6, "lifetime_ps": 100, "percent_of_heat": 5.3}, {"branch": 2, "at": "q = (1/3, 1/9, 1/9)", "equivalent_wavevectors": 24, "frequency_cm-1": 42, "speed_km_per_s": 3.2, "lifetime_ps": 59, "percent_of_heat": 4.5}, {"branch": 1, "at": "q = (2/9, 0, 0)", "equivalent_wavevectors": 6, "frequency_cm-1": 27, "speed_km_per_s": 3.5, "lifetime_ps": 140, "percent_of_heat": 4.1}, {"branch": 2, "at": "q = (2/9, 0, 0)", "equivalent_wavevectors": 6, "frequency_cm-1": 27, "speed_km_per_s": 3.5, "lifetime_ps": 140, "percent_of_heat": 4.1}, {"branch": 3, "at": "q = (1/3, 1/9, 1/9)", "equivalent_wavevectors": 24, "frequency_cm-1": 74, "speed_km_per_s": 5.7, "lifetime_ps": 16, "percent_of_heat": 3.8}, {"branch": 2, "at": "q = (1/9, 1/9, 1/9)", "equivalent_wavevectors": 8, "frequency_cm-1": 20, "speed_km_per_s": 3.1, "lifetime_ps": 100, "percent_of_heat": 3.5}, {"branch": 1, "at": "q = (1/9, 1/9, 1/9)", "equivalent_wavevectors": 8, "frequency_cm-1": 20, "speed_km_per_s": 3.1, "lifetime_ps": 100, "percent_of_heat": 3.5}], "heat_capacity_weighted_anharmonic_linewidth_percent_of_frequency": 0.8, "cubic_forces_at_classical_thermal_displacements_percent_of_harmonic": 18, "four_phonon_percent_of_heat_carrying_phonons_scattering": 4, "tunnelling_percent_of_conductivity": 2}, "structure": {"cell": {"a": 10.049}, "sites": [["Mn", "4a", 0, 0, 0], ["Al", "4c", 0.25, 0.25, 0.25], ["Cr", "16e", 0.6279, 0.6279, 0.6279], ["S", "16e", 0.3822, 0.3822, 0.3822], ["S", "16e", 0.8648, 0.8648, 0.8648]], "relaxed_in": "r²SCAN", "starting_structure": "a guess, made by putting other elements into another crystal's structure, and relaxing or resizing it with learned potentials"}, "ground_state": {"method": "r²SCAN", "program": "dft", "energy_above_hull_meV_per_atom": 18, "magnetic_order": "ferrimagnetic"}, "notes_on_the_results": {"notes": ["Its phonons live so long that scattering by electrons, which is left out, may well dominate. So the conductivity may be several times too high, and fall too fast with temperature.", "The conductivity would be 4% higher without four-phonon scattering, and 1% lower in the relaxation-time approximation.", "Our own correction for the longest sound waves, which phono3py's mesh samples poorly, gives 15% of the conductivity.", "The grains' walls are taken to scatter every phonon. The conductivity in grains includes 0.21 W/(m K) of tunnelling, which was calculated again with the walls' scattering added to the modes' widths.", "By the fitted force constants, the lowest optical mode at Γ is 130 cm⁻¹, with 46% of its kinetic energy on Mn, 30% on S (19% on S2 and 11% on S1) and 23% on Cr; and the lowest mode of the waves that double the cell, at L, is 72 cm⁻¹, moving the atoms mostly across the wavevector, with 45% of its kinetic energy on S (28% on S2 and 17% on S1), 41% on Cr and 12% on Mn. A mode can be low because its atoms are heavy, so these shares needn't show which atom is held most loosely.", "A separate calculation of its harmonic spectrum, by frozen waves, found no imaginary mode at its own wavevectors.", "The remaining notes are on the crystal's structure and ground state.", "The ground state's Fermi level lies about 0.4 eV above a gap of about 1.1 eV, with 1 electron between them for every 14 atoms."]}, "run_times": {"this_property": ["Drawing of randomly displaced supercells: 2 s on 4 vCPUs (AMD EPYC).", "r²SCAN single point, 60 runs (spin-polarised): from 32 s (42 atoms, 24 k-points) to 3.5 min (70 atoms, 50 k-points) on 16 vCPUs, summing to 66 min.", "phono3py and FourPhonon, phonon Boltzmann transport with three-phonon scattering and randomly sampled four-phonon processes, after a fit of force constants to given forces (14 atoms, 729 three-phonon q-points): 2.4 min on 16 vCPUs (AMD EPYC).", "Together these used 18 vCPU-hours."]}}